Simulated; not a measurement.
{"formula": "ErFe4Ge2", "space_group": "P4_2/mnm", "property": "orbital make-up of the electronic states", "method": {"name": "r²SCAN, with Löwdin's projections of the states", "program": "our DFT code", "known_error": "In our tests on 61 crystals, our DFT code and VASP agreed within 0.05 eV on a centre and 1 point on a share nine times in ten, but another choice of orbitals often changes a share by 10 to 60% of itself, and typically moves a centre by 0.1 eV, or by 0.3 for an early metal's d and 0.7 for a metal's p."}, "notes": ["Our DFT code projects the states on free atoms' orbitals, made orthogonal by Löwdin's method, and our own script averages over energy, so counts and shares are approximate.", "A shell's centre is the mean energy of the middle 80% of its filled states, over all its element's atoms, and its marks are the means around their 10% and 90% points. Its count includes its share of the bonds, so a formally empty shell has one too.", "Energies are from the Fermi level, and states are counted down to −12 eV, or −17 for Er 5d, Ge 4s and Ge 4p. A shell may have gaps between its marks, so its centre is a mean and needn't be a level. Weight in a distant band can pull a mark far out, and the centre too.", "Densities of states are of both spins, and are converged to about 5%, except beside narrow peaks and in dips. Those at the Fermi level are averaged over about 0.1 eV, so beside a steep edge they take in its tail.", "The rest of the states lies in shells that aren't named, such as most elements' outer s, or in no orbital, as between the atoms. Most metals' empty p shells aren't projected on, so their neighbours' counts and shares take in part of that weight.", "The d shell of Er is wide enough to take in part of the neighbours' states, so its weight in the filled states and at the Fermi level can be too high.", "The remaining notes are on the crystal's structure and ground state.", "Er is calculated as trivalent, with its 4f electrons held in the core, so their moment and levels are left out. Its PAW file is pslibrary's, regenerated with an added f projector that was set by agreement with VASP.", "r²SCAN puts the magnetic metals Cr, Fe and Co too low in energy beside many of their compounds, so one that has been made can seem unstable, most of all where that element is among its competing phases.", "r²SCAN can give a metal moments that are too large, or that the real one lacks, and can choose the wrong order."], "caution": "The crystal's structure or ground state is in some doubt; see the notes after the results.", "structure": {"cell": {"a": 7.687, "c": 3.549}, "sites": [["Er", "2a", 0, 0, 0], ["Fe", "8i", 0.1524, 0.578, 0], ["Ge", "4f", 0.2839, 0.2839, 0]], "relaxed_in": "r²SCAN", "starting_structure": "a calculated one from the Materials Project"}, "values": {"filled_shells": {"Er 5d": {"electrons_per_atom": 2.4, "centre_eV": -2.53, "lower_mark_eV": -8.0, "upper_mark_eV": -0.5}, "Fe 3d": {"electrons_per_atom": 6.7, "centre_eV": -2.7, "lower_mark_eV": -4.6, "upper_mark_eV": -0.8}, "Ge 4s": {"electrons_per_atom": 1.4, "centre_eV": -9.5, "lower_mark_eV": -10.7, "upper_mark_eV": -4.9}, "Ge 4p": {"electrons_per_atom": 3.3, "centre_eV": -3.59, "lower_mark_eV": -5.8, "upper_mark_eV": -1.0}}, "states_at_the_fermi_level_per_eV_per_atom": 0.49, "mean_states_per_eV_per_atom_in_ranges_from_the_fermi_level": {"−1.5 to 0 eV": 0.84, "−0.3 to 0 eV": 0.57, "0 to 0.3 eV": 0.44, "0 to 1.5 eV": 0.69}, "shares_at_the_fermi_level_percent": {"Fe 3d": 64, "Ge 4p": 18, "Er 5d": 10, "Ge 4s": 1, "the rest": 6}, "states_at_the_fermi_level_per_eV_per_atom_of_its_element": {"Er 5d": 0.36, "Fe 3d": 0.55, "Ge 4s": 0.02, "Ge 4p": 0.31}}, "ground_state": {"method": "r²SCAN", "program": "our DFT code", "energy_above_hull_meV_per_atom": 63, "magnetic_order_without_4f_moments": "ferromagnetic"}, "notes_on_the_results": {"notes": ["Within 1.5 eV of the Fermi level the density of states, per eV and atom and averaged over about 0.1 eV, is highest (1.15) at −1.30 eV. Within 1.5 eV of the Fermi level it is lowest (0.43) at +0.20 eV.", "The remaining notes are on the crystal's structure and ground state.", "Another structure of this formula, one from the Materials Project in space group Pnnm, lies 29 meV per atom below the crystal."]}, "run_times": {"this_property": ["Our DFT code, r²SCAN single point with density of states (14 atoms, 250 k-points, 1,539-point k-mesh for the density of states, spin-polarised): 73 s on 16 vCPUs (AMD EPYC)."]}}